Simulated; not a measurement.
{"formula": "LuNbO4", "space_group": "I4_1/a", "property": "point defect", "of": {"defect": "interstitial H"}, "method": {"name": "DD-RSH-CAM supercell at one k-point, with the atoms held where r²SCAN left them after a search in PBEsol, and corrected for its size", "program": "VASP 6.6.1, with our DFT code for the band gap and the permittivities, and pydefect 0.10.1 for the correction", "known_error": "Hydrogen's levels were 0.13 eV from measured ones on average in eight semiconductors, though in wide gaps it came out deep where a shallow state is also seen."}, "notes": ["Charges from +1 to −1 were calculated, in a supercell of 60 atoms whose images lie 9.8 Å apart. There, at one mean-value k-point, away from Γ, VASP relaxed ten defect structures with PBEsol, and then, with r²SCAN, the best at each charge that the defect held. A relaxation stops, often at its first step in the second functional, once it is predicted to gain under 4 meV more in the first or 8 meV in the second, and that gain is counted. One that runs out of steps may have up to 50 meV left. The size correction (after Kumagai and Oba) uses a static permittivity of 15 to 23 by axis.", "VASP then ran DD-RSH-CAM on three of the defect's structures and on the perfect cell, with the atoms held. Those are the states that were stable in r²SCAN or might become so, and the hybrid hasn't tested any other charge. The valence-band top is the perfect cell's highest level, moved by r²SCAN's step from its k-point to the true top, and the gap of 6.5 eV is DD-RSH-CAM's by our DFT code. DD-RSH-CAM's share of exact exchange falls from 100% at short range to 22% at long range, which is the inverse of the crystal's electronic permittivity, and is half way between at 0.3 Å. Where a band edge is made of d levels whose shell isn't full, DD-RSH-CAM's gap can be far too wide: by 1 to 3 eV in the monoxides from MnO to NiO (Liu et al., 2020, J. Phys.: Condens. Matter 32, 015502). In our tests it is 0.7 eV too wide in TiO₂, whose shell is empty, and in LiCoO₂, whose cobalt has no moment, it is 6.5 eV where HSE06 gives 4.2.", "Only its likeliest places were calculated, so a lower one may have been missed. Only the nearest neighbours are listed, so longer bonds may be left out.", "The remaining notes are on the crystal's structure and ground state.", "In a wide-gap oxide of Ti, V, Nb, Ta, Mo or W, the gap in r²SCAN is typically 0 to 15% below the measured edge of absorption, by our tests."], "caution": "Some of these results are doubtful; see the notes after them.", "values": {"host_band_gap_eV": 6.46, "stable_charges": [1, 0, -1], "transition_levels": [{"charges": "+1/0", "above_valence_band_eV": 4.82, "below_conduction_band_eV": 1.65}, {"charges": "0/-1", "above_valence_band_eV": 5.03, "below_conduction_band_eV": 1.44}]}, "structure": {"origin_choice": 2, "cell": {"a": 5.134, "c": 10.816}, "sites": [["Lu", "4a", 0, 0.25, 0.125], ["Nb", "4b", 0, 0.25, 0.625], ["O", "16f", 0.1828, 0.0024, 0.2845]], "relaxed_in": "r²SCAN", "starting_structure": "a guess, made by putting other elements into another crystal's structure, and relaxing or resizing it with learned potentials"}, "ground_state": {"method": "r²SCAN", "program": "our DFT code", "energy_above_hull_meV_per_atom": 0, "magnetic_order": "none"}, "notes_on_the_results": {"notes": ["As the Fermi level rises through the gap, the defect's charge goes from +1 to 0, then −1. (+1/0) lies 4.82 eV above the valence-band top and 1.65 eV below the conduction-band bottom. (0/−1) lies 5.03 eV above the valence-band top and 1.44 eV below the conduction-band bottom.", "Counting from the valence-band top, the study from r²SCAN's energies, in HSE06's gap of 5.4 eV, has (+1/−1) at 4.06 eV. That puts (+1/−1) 1.29 eV below HSE06's conduction-band bottom.", "At a charge of +1, it has 1 O at 0.99 Å. At a charge of 0, with one unpaired electron and 91% of the atoms' spin on one Nb, it has 1 O at 0.99 Å. At a charge of −1, it has 1 Nb at 1.85 Å, 2 O at 2.14 Å and 1 Lu at 2.38 Å.", "At a charge of 0, DD-RSH-CAM leaves a force of 0.8 eV/Å, net of any in the perfect cell, on an atom, so that state might gain up to some tenths of an eV by relaxing.", "The charge 0 is stable by only 0.10 eV, which is within this method's error, so it may not be stable at all.", "Another form of this crystal is 2 meV per atom lower, so this one may be unstable to a distortion that this supercell can't hold."]}, "run_times": {"this_property": ["Our DFT code, r²SCAN DFPT permittivity and Born charges with their ground state (12 atoms, 75 k-points, further k-points of its own for the field's response): 14 s on 16 vCPUs (Intel Xeon).", "Our DFT code, RPA@r²SCAN dielectric matrix at one q-point with its ground state (12 atoms, 9 k-points, 1,280 empty bands, 150 eV screening cutoff): 18 s on 16 vCPUs (AMD EPYC).", "Our DFT code, DD-RSH-CAM single point (12 atoms, 32 k-points): 18 s on 16 vCPUs (AMD EPYC).", "Our DFT code, DD-RSH-CAM's screened stand-in single point with band energies (12 atoms, 32 k-points, bands at 2 k-points): 35 s on 16 vCPUs (AMD EPYC).", "Our DFT code, r²SCAN single point (12 atoms, 75 k-points): 7 s on 4 vCPUs (AMD EPYC).", "Our DFT code, HSE06 single point with band energies (12 atoms, 32 k-points, bands at 2 k-points): 26 s on 16 vCPUs (AMD EPYC).", "Our DFT code, r²SCAN single point with band energies (12 atoms, 128 k-points, bands at 4 k-points): 8 s on 4 vCPUs (AMD EPYC).", "Our DFT code, r²SCAN DFPT Γ-point phonons, permittivity and Born charges with their ground state (12 atoms, 75 k-points, further k-points of its own for the field's response): 24 s on 16 vCPUs (AMD EPYC).", "pydefect, finite-size charge corrections, 12 runs: 2 to 4 s each on 4 vCPUs (AMD EPYC), summing to 36 s.", "Its runs, timed or not, include those on the perfect crystal, and the semilocal search for the defect's structures."]}}